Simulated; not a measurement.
{"film": "amorphous In–Ga–Zn oxide (In:Ga:Zn = 2:1:2)", "defect": "an oxygen vacancy", "series": "Oxygen vacancies in amorphous In–Ga–Zn oxide (In:Ga:Zn = 2:1:2), from site to site", "method": "Plane-wave PAW DFT in our DFT code, at the one k-point (¼, ¼, ¼) and at the film's own fixed lattice. r²SCAN found the structures, with the middle of a smooth cutoff at 330 eV in the searches and then at 540 eV. HSE06, DD-PBE0 and HISS are single points at those structures, at 510 eV. DD-PBE0 has 1/ε∞ = 0.265 of exact exchange, by the film's calculated ε∞, and HISS is a double range-separated hybrid. An even number of electrons was relaxed without spin, and then tested for a lower magnetic state in r²SCAN, but in the hybrids only at saddles with a narrow gap. \"HSE06, relaxed\" is no single point, but has each structure converged again in HSE06. At each charge DFT relaxed starting structures about the site, and for a full shell that stayed there a learned potential proposed more. The lowest form at the site was taken, which needn't be the lowest in the cell. Where hops were searched, it then settled, step by step, into any lower minimum that it reaches with its electrons kept, either over less than 0.2 eV or, if that minimum is no hop away, by a way no higher than its lowest hop. Values are for the settled form unless they say otherwise. A vacancy lies at that O site of the perfect film which is left over when all O are matched to those by the least movement, so it can move while trapped electrons stay on some of the same metals. An ionised one often settles at another site, and its main level then includes that move. Annealing, which wasn't done, would let an ionised one find lower sites and the glass close up further about it, and so raise its levels. A formation energy has the Fermi level at the conduction edge, counts O from ½O₂ and H from ½H₂ at rest, and has Kumagai and Oba's correction for a charge's images. A level (q/q′) is the Fermi level at which those charges tie. Levels are counted from the same method's conduction edge in the perfect cell, with its atoms at rest, so a negative one is in the gap and a positive one in the band. That edge is at Γ, from a 2×2×2 mesh. Electrons that spread over more than a quarter of the atoms are the band's, and give no value. Atoms' shares and charges, lengths and harmonic wavenumbers are r²SCAN's. A free energy adds the ideal gas and three modes for each atom that comes or goes, and no other change in the film's vibrations or edges. To see whether the glass itself had relaxed, each full shell's form was undone, with any missing O put back in the best of up to 25 holes. A form one hop away wasn't, and may include such a gain. It's the end of one of the lowest few hops, and others may end lower. In, Ga and Zn count as bonded to O within 2.65, 2.35 and 2.5 Å, and to H within 2.45, 2.2 and 2.25. A bond to O is broken or made if it passes that by 0.15 Å on both sides. Coordinates are in Å from the O, the vacant site, the H or the middle of two H.", "film's_making": "The film is modelled by 7 cubic, periodic and stoichiometric cells of 161 atoms, with no surface and no hydrogen of their own. A learned potential cooled each from a melt, at 10 K/ps from 1,900 to 700 K, at no pressure. 1 more of this film's cells was dropped for beginning to crystallise. r²SCAN relaxed the cells to zero pressure, though a cube keeps a shear stress of about 1 GPa, and aged them: it put a vacancy (neutral, and +2) or a proton at each O, or a hydride beside each metal atom, relaxed, undid that and relaxed again, and kept any form that was over 0.04 eV lower with no O–O or metal–metal bond. A wider search can still find lower ones. A sputtered or ALD film isn't made so, and its structure may differ.", "known_errors": "At 34 sites r²SCAN's search was repeated with twice the effort and another seed. Of their 60 forms, 49 kept their energy within 0.05 eV. Seven came out lower, by up to 0.4 eV (about 30% of r²SCAN's gap), and four higher, by up to 0.75. Forms in five compositions were relaxed again in cells eight times as large, in r²SCAN at the lower cutoff and with no new search. Some bare vacancies then gave their electrons to the band, and fell by 0.4 to 1.5 eV (30% of r²SCAN's gap or more), so the small cell can hold forms that a film wouldn't. They were all three neutral ones whose filled level lay within 0.3 eV of the conduction edge, three of 13 from there to 0.7, and seven of nine at +1 within 0.6, but none of 13 deeper forms. With electrons kept at the defect, 39 levels moved by 0.05 eV (root mean square; 4% of that gap), and 81 formation energies by 0.06, but 20 others, in which more than five atoms move over 0.5 Å, by 0.18 (15%). At the same structures, 16 r²SCAN levels differed in VASP by 0.04 eV, and 40 formation energies by 0.07 (root mean squares; 3 and 5% of the gap). From each method's conduction edge, 29 levels lay on average 0.57 eV higher in r²SCAN than in the RPA with G₀W₀'s edge, and 0.40 higher in HSE06 (19 and 14% of G₀W₀'s gap). DD-PBE0's and HISS's differed from the RPA's by 2 and 5% of it (root mean squares), though their gaps are 17% wider. Where the ionised vacancy barely stays at its site, how far it settles depends on the search. ", "lab_check": "We found no measured thermodynamic level or formation energy of this defect in an amorphous film, so those and their trends with composition are unchecked. In crystalline ZnO, each method makes the vacancy deep, with no stable +1 charge, as is observed. Its filled level's depth there was 32% (1.0 eV) less than its absorption peak's energy in HSE06, which misses our bar of 0.8 eV, and 9 to 11% less in DD-PBE0 and HISS. With no bar set, 53 neutral vacancies' filled levels in amorphous InGaZnO₄ were compared with the mean optical depths of states in two sorts of transistor, which were put down to vacancies only by comparison with DFT. On average HSE06's were 17 and 31% too shallow, DD-PBE0's 36 and 13% too deep, and HISS's within 15%. HSE06's gap of amorphous InGaZnO₄ is 21% under measured ones, and DD-PBE0's and HISS's are 8 to 9% over.", "cell": {"atoms": "In28 Ga14 Zn28 O91", "side_Å": 12.76, "film's_density_g/cm³": 6.03}, "site": "cell 5, site 126 (In2Ga), an O that was chosen at random, apart from its cell's others", "that_O_in_the_perfect_film": {"its_metals_(and_how_many_O_each_has)": "Ga at 1.86 Å (5 O), In at 2.13 Å (5 O), In at 2.17 Å (6 O)", "Bader_charge_e": -1.28, "electron's_potential_energy_over_the_mean_at_O_eV": 0.25, "atoms_within_3.5_Å_xyz": "O 0.00 0.00 0.00; Ga 0.17 -1.73 0.66; In 1.23 1.26 1.20; In 0.11 -0.41 -2.13; O 1.34 -1.93 -1.16; O -1.42 -1.43 1.81; O 1.40 1.33 -2.32; O -1.20 1.79 2.18; O 0.84 2.95 0.11; O 1.62 -1.95 1.83; Ga -2.91 -1.09 0.84; O 3.22 0.43 0.65; Zn 3.07 -1.02 -0.72; O 0.75 0.31 3.22; Zn -1.27 0.02 3.11; O -1.47 0.74 -2.94; O -0.60 -3.33 0.13; O -3.33 0.63 0.19"}, "cell's_gap_eV": {"r²SCAN": 1.16, "HSE06": 2.26, "DD-PBE0": 3.1, "HISS": 3.17, "HSE06, relaxed": 2.3}, "calculated_static_permittivity_in_the_correction": 13.2, "charges": [{"charge": "+2", "starting_structures": "28, of which 1 went to another place or bonding", "film's_change": {"furthest_move": "O by 1.29 Å", "move_over_0.5_Å": "1 O", "bonds_broken": "1 In–O and 1 Zn–O", "bonds_made": "1 In–O"}, "atoms_within_3.5_Å_xyz": "O 0.88 -0.86 -0.63; Ga 0.16 -1.83 0.76; O -1.34 -1.15 1.57; In 1.37 1.41 1.37; In -0.06 -0.40 -2.41; O 0.63 2.71 0.01; O -1.14 1.79 2.15; O 1.28 1.32 -2.48; Zn 2.92 -0.88 -0.65; O 1.61 -2.01 1.88; Ga -2.98 -1.05 0.77; O 3.20 0.47 0.78; O 0.79 0.32 3.22; Zn -1.27 0.07 3.14; O -3.31 0.68 0.14; O -0.34 -3.42 0.05", "formation_energy_eV": {"r²SCAN": 2.76, "HSE06": 2.83, "DD-PBE0": 3.56, "HISS": 3.71, "HSE06, relaxed": 2.85}, "of_which_the_images'_correction_in_r²SCAN_eV": 0.45, "to_add_for_a_free_energy_eV": {"for its O, against 0.2 bar of O₂": {"100 °C": -0.39, "250 °C": -0.54}}}, {"charge": "+1", "starting_structures": "1, of which 1 gave electrons to the conduction band", "no_form": "r²SCAN found none here, and the hybrids weren't tried."}, {"charge": "0", "starting_structures": "49, of which 42 gave electrons to the conduction band and 7 went to another place or bonding", "no_form": "r²SCAN found none here, and the hybrids weren't tried."}], "level_(+2/0)_from_the_conduction_edge_eV": "None was found: in r²SCAN no starting structure held further electrons at the defect while that stayed at its site, so there it's a shallow donor.", "note_on_the_runs": "A run of rough relaxations has up to four, with the time of all and the steps of the longest.", "run_times": ["rough r²SCAN relaxations of a search, in our DFT code, 16 runs (160 to 161 atoms): 73 to 598 s each on 8 vCPUs (AMD EPYC).", "relaxations with a learned potential, and not DFT (160 atoms): 3 s on one shared H100.", "rough r²SCAN relaxations of a search, in our DFT code, 9 runs (160 atoms): 97 to 2,332 s each on 4 vCPUs (AMD EPYC, Intel Xeon).", "r²SCAN relaxation and single point, in our DFT code, 2 runs (160 to 161 atoms): 217 to 265 s each on 8 vCPUs (AMD EPYC).", "single points in HSE06, DD-PBE0, HISS, with the search for lower states, in our DFT code, 2 runs (160 to 161 atoms): 36 to 45 s each on one H200.", "HSE06 relaxation and single point, in our DFT code, 2 runs (160 to 161 atoms): 20 to 34 s each on one H200.", "the molecule O₂ in each method, in our DFT code (2 atoms): 48 s on one H200.", "r²SCAN force constants by finite differences, in our DFT code (161 atoms): 242 s on 8 vCPUs (AMD EPYC).", "single points in r²SCAN, HSE06, DD-PBE0, HISS, with the search for lower states, in our DFT code (161 atoms): 113 s on one H200.", "single points in HSE06, with the search for lower states, in our DFT code (161 atoms): 37 s on one H200."]}